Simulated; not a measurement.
{"formula": "Ba2MgGa2P4", "space_group": "C2/m", "property": "band gap under pressure", "method": {"name": "r²SCAN, from cells of slightly less and more volume with the shape and atoms relaxed, at 0 K", "program": "dft", "known_error": "In our tests of r²SCAN on nine mostly stiff crystals without moments, the gap's dE/d ln V was on average 1.0 eV from the measured one and its dE/dP 7 meV per GPa, though a soft crystal's error per GPa can be many times that."}, "caution": "Some of these results are doubtful; see the notes after them.", "values": {"gap_slope_with_pressure_meV_per_GPa": -16.9, "gap_slope_with_log_volume_eV": 0.88, "least_direct_gap_slope_with_log_volume_eV": -1.04, "hydrostatic_bulk_modulus_GPa": 52.0}, "structure": {"cell": {"a": 15.57, "b": 3.944, "c": 7.37, "beta": 108.85}, "sites": [["Ba", "4i", 0.1223, 0, 0.5443], ["Mg", "2a", 0, 0, 0], ["Ga", "4i", 0.3335, 0, 0.0152], ["P", "4i", 0.214, 0, 0.1839], ["P", "4i", 0.4794, 0, 0.2307]], "relaxed_in": "r²SCAN", "starting_structure": "a calculated one from the Alexandria database"}, "ground_state": {"method": "r²SCAN", "program": "dft", "energy_above_hull_meV_per_atom": 72, "band_gap_eV": 0.54, "magnetic_order": "none"}, "notes_on_the_results": {"notes": ["With 2% less and more volume (steps of 0.02 in ln V), and the shape and atoms relaxed, the pressure changes by +1.09 and −0.99 GPa, which is a bulk modulus of 52.0 GPa. Each 1% of volume changes a by 0.49%, b by 0.26% and c by 0.29%, and the angles too.", "The r²SCAN gap changes by −17 meV when squeezed and by +18 meV when stretched, so dE/d ln V is 0.88 eV and dE/dP is −16.9 meV per GPa.", "The least direct gap changes by +21 meV when squeezed and by −20 meV when stretched, so its dE/d ln V is −1.04 eV and its dE/dP is 20.0 meV per GPa.", "A slope of under 1 eV in the volume is within the method's error, so even its sign is unsure.", "The remaining notes are on the crystal's structure and ground state.", "At its size, the gap in r²SCAN is typically 20 to 40% too narrow, by our tests, and can be under half the real one."]}, "run_times": {"this_property": ["r²SCAN relaxation in a fixed cell, 7 runs (9 atoms, 200 k-points): from 10 s (1 step) to 18 s (5 steps) on 16 vCPUs (AMD EPYC), summing to 91 s.", "r²SCAN single point with band energies, 3 runs (9 atoms): from 15 s (120 k-points, bands at 50 k-points) to 17 s (135 k-points, bands at 51 k-points) on 4 vCPUs (AMD EPYC), summing to 48 s.", "Together these used 27 vCPU-minutes."]}}